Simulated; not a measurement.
{"material": "amorphous SiO₂/largely crystalline HfO₂ with an oxide layer of 50% Mo and 50% Y", "family": "dipole layers between amorphous silica and largely crystalline hafnia", "design": {"dopant": "Y", "codopant": "Mo", "share": 50}, "added_cations_1e14_per_cm2": {"Mo": 3.63, "Y": 3.63}, "method": "Learned potentials made this structure. NEP89 quenched the two films, and PET-MAD relaxed them, and then, with every mass set to 25 u, melted the middle of the stack at 5000 K, held it at 3200 K for 4.5 ps, cooled it to 1400 K in 9 ps and then to 100 K, and relaxed it. r²SCAN at 500 eV (PAW, Γ point, dipole correction) then relaxed it for up to 12 steps, towards 0.12 eV/Å. Atoms tagged 0 stayed where the potentials put them, and those tagged 2 moved as one body. The undoped stacks' and crystalline oxides' values were calculated beforehand in the DFT code, with the same PAW files. A threshold shift is the vacuum step of a blank, which is the same stack with a layer of HfO₂, less this stack's.", "check_against_measurements": "This method missed its check: for six elements, differences between mean shifts were 0.32 V off, where 0.25 was allowed and predicting no change gives 0.44. That supports a large change's direction, and not its size. The other quantities are unchecked. No measured shift was compared for Mo. Measured with Y alone, in other stacks: −0.14 V for 0.1 nm of its oxide, and −0.22 V for 0.7 nm (Zheng et al., IEEE Transactions on Electron Devices, 2022).", "limits": "There is no silicon channel, gate metal or fixed charge, and the layer was put at the interface by hand. The potentials have no explicit long-range electrostatics. PET-MAD's energies favour large dipoles more than r²SCAN's do, so it probably exaggerates differences between layers. The slab's free faces can set its gap. The melt's height is fixed by an assumed volume for each oxide, which the added thickness mostly repeats.", "note": "This is one small glass. Its step scatters from glass to glass by 0.6 to 1.2 V, depending on the layer, so only the mean of many is a prediction. A state's shares are as the DFT code divides it among the atoms, and another division would give other shares.", "zero_of_the_shifts": "The blank only adds HfO₂ to HfO₂, which should shift nothing, yet its vacuum step lies 0.26 ± 0.05 V from that of the stack with no layer, for an unknown cause. So the zero of these shifts is unsure by about that much, and those from the blank were mostly more negative than the measured ones. This layer's mean shift is negative from the blank and positive from the stack with no layer, so the calculation doesn't show which way it moves a threshold.", "threshold_shift_of_all_cells_V": {"mean": -0.226, "standard_error": 0.074, "cells": 128, "mean_from_the_stack_with_no_layer": 0.039}, "r2SCAN": {"vacuum_step_hafnia_less_silica_eV": -0.528, "slab_gap_eV": 2.107, "highest_filled_state_shares": {"O": 0.95, "Si": 0.0, "Hf": 0.04, "Y": 0.01, "Mo": 0.0}, "lowest_empty_state_shares": {"O": 0.39, "Si": 0.01, "Hf": 0.0, "Y": 0.03, "Mo": 0.56}, "threshold_shift_V": -1.263, "largest_force_left_eV_per_angstrom": 0.11, "dopants": {"Mo": {"effective_coordination_number": 4.01, "oxygen_bond_angstrom": 1.784, "share_of_its_oxygens_on_Si": 0.17, "share_of_its_oxygens_on_Hf": 0.39}, "Y": {"effective_coordination_number": 5.38, "oxygen_bond_angstrom": 2.236, "share_of_its_oxygens_on_Si": 0.32, "share_of_its_oxygens_on_Hf": 0.5}}, "Si_O_Si_bridges": 43, "oxygens_on_one_Si": 10, "O_O_bonds": 0}, "structure_from_the_learned_potentials": {"cell_angstrom": [10.5, 10.5, 30.0], "elements": "O O Si O Si O Si O O O O Si O Si O O Si O O O O O O Si O O O O Si O O O Si Si Si O O Si O O Si O Si O O Si Si O O Si O Si Si O Si Si O O O O O O O O O O O Si O O Si Si Hf O O Hf O Hf Hf O O O O O O Hf O Hf O O O O O Hf Hf O Hf Hf O O Hf Hf O O Hf Hf Hf O O Hf O Hf O O O O O O Hf Hf O O O Hf O Hf O O O O O O O O O O O O Hf O O O Hf Hf Y Y O O Mo O Mo O Y O O O O Mo O O O O O Mo O O O Y O O", "tags": "11100011000100101010111111001111011110100100110001010000101110011011010122222211221222221121222212211121121121211122221212121121112111112112112111111111111111111111111111", "positions_angstrom": [[6.846, 2.816, 10.524], [3.271, 5.904, 9.941], [0.441, 6.906, 11.165], [10.055, 2.446, 9.051], [4.059, 4.326, 6.1], [10.076, 6.903, 7.892], [3.137, 6.113, 11.56], [6.889, 0.739, 11.825], [9.13, 8.247, 6.014], [6.52, 6.773, 7.855], [8.006, 0.011, 5.946], [4.388, 8.8, 10.893], [5.602, 4.932, 6.035], [1.937, 6.441, 5.793], [1.101, 7.586, 9.85], [5.473, 0.71, 6.683], [8.168, 6.456, 10.906], [7.048, 4.171, 8.087], [8.006, 7.036, 12.464], [9.766, 10.467, 7.799], [9.024, 0.423, 10.316], [5.542, 8.153, 9.957], [3.391, 9.654, 9.902], [3.319, 0.739, 9.526], [4.856, 3.999, 9.658], [10.44, 8.009, 12.238], [3.003, 5.303, 5.255], [2.064, 6.485, 7.418], [8.481, 0.524, 11.859], [9.59, 3.639, 18.481], [2.042, 3.692, 9.402], [3.547, 0.151, 14.573], [3.913, 1.186, 6.527], [9.083, 8.182, 13.116], [6.472, 4.108, 9.643], [4.896, 9.775, 12.108], [1.547, 6.023, 11.911], [9.46, 9.825, 6.309], [6.325, 0.168, 15.076], [7.665, 1.368, 8.14], [1.809, 9.397, 6.05], [8.056, 7.718, 9.873], [6.841, 5.403, 7.032], [6.835, 9.361, 8.059], [8.623, 9.687, 12.788], [0.955, 2.626, 9.929], [6.793, 7.977, 8.914], [0.389, 10.054, 5.525], [3.007, 0.001, 5.817], [5.778, 1.78, 11.249], [3.948, 2.685, 5.808], [3.413, 4.522, 9.149], [1.074, 7.456, 8.253], [0.328, 6.162, 5.488], [9.141, 1.09, 8.815], [9.542, 6.713, 6.366], [9.978, 1.203, 19.005], [3.537, 4.511, 7.581], [4.755, 1.281, 10.06], [0.82, 7.309, 16.653], [9.694, 5.961, 10.736], [3.166, 1.264, 7.972], [1.465, 8.93, 7.613], [0.496, 3.202, 11.359], [7.043, 5.388, 10.489], [2.218, 7.992, 5.288], [9.277, 1.71, 12.629], [9.496, 2.155, 17.752], [8.254, 5.712, 6.252], [1.921, 1.312, 10.212], [6.946, 0.243, 7.189], [9.976, 3.179, 12.648], [9.805, 8.794, 24.308], [2.801, 2.297, 22.739], [8.05, 4.701, 24.735], [8.054, 0.886, 23.22], [9.799, 2.299, 22.736], [4.552, 0.886, 23.223], [4.454, 5.255, 19.346], [8.086, 1.249, 21.16], [2.801, 7.544, 22.723], [1.053, 9.938, 24.74], [9.67, 6.477, 18.93], [8.056, 9.943, 24.741], [9.803, 5.017, 22.92], [6.304, 8.795, 24.312], [6.302, 10.271, 22.931], [1.054, 6.132, 23.203], [6.613, 3.977, 18.161], [4.841, 3.678, 20.526], [4.55, 9.942, 24.746], [2.556, 2.875, 15.258], [9.808, 7.545, 22.72], [2.803, 3.55, 24.321], [6.302, 3.553, 24.316], [8.051, 2.257, 24.692], [2.786, 2.568, 20.55], [9.801, 3.551, 24.318], [9.804, 10.271, 22.924], [8.184, 6.114, 16.92], [4.607, 10.34, 19.42], [8.007, 5.298, 19.105], [4.554, 2.255, 24.696], [6.254, 6.352, 19.23], [6.511, 7.975, 20.547], [1.053, 0.886, 23.218], [9.707, 2.47, 20.67], [2.813, 9.144, 19.096], [1.053, 7.496, 24.679], [9.826, 7.818, 20.583], [1.053, 4.695, 24.736], [9.306, 7.742, 17.084], [2.871, 3.987, 19.084], [8.216, 8.915, 20.748], [6.303, 5.018, 22.915], [8.056, 7.502, 24.674], [6.298, 2.297, 22.736], [2.805, 5.015, 22.922], [2.766, 7.778, 20.691], [8.054, 6.135, 23.201], [3.76, 4.964, 12.469], [4.554, 4.699, 24.737], [8.127, 6.364, 20.974], [2.802, 8.793, 24.311], [1.055, 1.132, 21.054], [6.754, 0.106, 17.261], [1.048, 2.252, 24.693], [4.233, 6.29, 21.025], [10.329, 8.834, 18.724], [2.699, 6.713, 18.812], [6.305, 7.548, 22.722], [1.087, 6.421, 20.997], [0.912, 3.591, 20.669], [1.386, 4.753, 16.749], [8.148, 1.664, 17.092], [4.448, 5.177, 17.125], [4.556, 7.502, 24.674], [7.994, 3.704, 20.453], [6.409, 2.355, 20.617], [2.803, 10.27, 22.927], [2.738, 1.208, 18.999], [4.51, 1.164, 21.06], [4.553, 6.134, 23.201], [1.059, 10.338, 19.41], [3.025, 3.106, 13.082], [3.084, 1.098, 16.604], [6.141, 1.271, 18.991], [6.393, 4.505, 15.092], [5.671, 4.024, 16.631], [1.052, 9.004, 20.94], [5.08, 9.938, 14.007], [1.686, 9.888, 17.077], [8.234, 5.568, 14.574], [9.155, 7.672, 14.658], [3.645, 7.634, 11.731], [4.83, 2.209, 12.469], [8.089, 9.216, 16.94], [0.796, 3.519, 15.707], [5.145, 8.313, 14.418], [0.376, 2.045, 16.762], [4.679, 10.408, 17.324], [9.648, 4.123, 15.496], [4.606, 8.852, 20.861], [2.231, 8.142, 17.375], [0.74, 3.239, 13.738], [3.51, 7.849, 16.357], [8.967, 4.365, 12.918], [1.006, 5.103, 19.105], [6.248, 9.23, 18.938], [4.959, 2.449, 16.456]]}, "structure_after_r2SCAN": {"cell_angstrom": [10.5, 10.5, 30.0], "elements": "O O Si O Si O Si O O O O Si O Si O O Si O O O O O O Si O O O O Si O O O Si Si Si O O Si O O Si O Si O O Si Si O O Si O Si Si O Si Si O O O O O O O O O O O Si O O Si Si Hf O O Hf O Hf Hf O O O O O O Hf O Hf O O O O O Hf Hf O Hf Hf O O Hf Hf O O Hf Hf Hf O O Hf O Hf O O O O O O Hf Hf O O O Hf O Hf O O O O O O O O O O O O Hf O O O Hf Hf Y Y O O Mo O Mo O Y O O O O Mo O O O O O Mo O O O Y O O", "tags": "11100011000100101010111111001111011110100100110001010000101110011011010122222211221222221121222212211121121121211122221212121121112111112112112111111111111111111111111111", "positions_angstrom": [[6.849, 2.806, 10.503], [3.269, 5.914, 9.913], [0.442, 6.888, 11.141], [10.055, 2.446, 9.051], [4.059, 4.326, 6.1], [10.076, 6.903, 7.892], [3.138, 6.117, 11.533], [6.908, 0.73, 11.797], [9.13, 8.247, 6.014], [6.52, 6.773, 7.855], [8.006, 0.011, 5.946], [4.359, 8.776, 10.815], [5.602, 4.932, 6.035], [1.937, 6.441, 5.793], [1.109, 7.595, 9.846], [5.473, 0.71, 6.683], [8.174, 6.444, 10.858], [7.048, 4.171, 8.087], [7.982, 7.038, 12.394], [9.766, 10.467, 7.799], [9.037, 0.406, 10.301], [5.517, 8.104, 9.916], [3.376, 9.638, 9.827], [3.326, 0.733, 9.512], [4.853, 3.995, 9.658], [10.432, 7.971, 12.224], [3.003, 5.303, 5.255], [2.064, 6.485, 7.418], [8.497, 0.52, 11.841], [9.484, 3.515, 18.195], [2.048, 3.693, 9.374], [3.47, 0.008, 14.374], [3.913, 1.186, 6.527], [9.058, 8.161, 13.063], [6.467, 4.099, 9.634], [4.915, 9.776, 11.968], [1.548, 5.998, 11.875], [9.46, 9.825, 6.309], [6.285, 0.133, 14.855], [7.665, 1.368, 8.14], [1.809, 9.397, 6.05], [8.064, 7.729, 9.853], [6.841, 5.403, 7.032], [6.835, 9.361, 8.059], [8.642, 9.678, 12.756], [0.969, 2.622, 9.894], [6.793, 7.977, 8.914], [0.389, 10.054, 5.525], [3.007, 0.001, 5.817], [5.789, 1.752, 11.214], [3.948, 2.685, 5.808], [3.417, 4.523, 9.144], [1.074, 7.456, 8.253], [0.328, 6.162, 5.488], [9.141, 1.09, 8.815], [9.542, 6.713, 6.366], [9.864, 1.076, 18.713], [3.537, 4.511, 7.581], [4.78, 1.256, 10.011], [0.7, 7.212, 16.351], [9.7, 5.957, 10.679], [3.166, 1.264, 7.972], [1.465, 8.93, 7.613], [0.464, 3.227, 11.277], [7.038, 5.388, 10.457], [2.218, 7.992, 5.288], [9.303, 1.702, 12.601], [9.398, 2.035, 17.464], [8.254, 5.712, 6.252], [1.944, 1.323, 10.212], [6.946, 0.243, 7.189], [9.944, 3.2, 12.55], [9.68, 8.647, 24.01], [2.676, 2.15, 22.442], [7.925, 4.554, 24.437], [7.929, 0.74, 22.922], [9.675, 2.152, 22.439], [4.427, 0.74, 22.925], [4.332, 5.109, 19.054], [7.971, 1.107, 20.86], [2.677, 7.398, 22.425], [0.928, 9.792, 24.442], [9.551, 6.348, 18.656], [7.931, 9.796, 24.443], [9.679, 4.87, 22.622], [6.179, 8.649, 24.014], [6.177, 10.124, 22.633], [0.93, 5.985, 22.905], [6.553, 3.813, 17.83], [4.758, 3.551, 20.21], [4.425, 9.795, 24.448], [2.485, 2.791, 15.124], [9.683, 7.398, 22.422], [2.679, 3.403, 24.023], [6.178, 3.406, 24.018], [7.926, 2.11, 24.394], [2.649, 2.421, 20.27], [9.677, 3.404, 24.021], [9.68, 10.124, 22.627], [8.039, 6.026, 16.679], [4.492, 10.192, 19.151], [7.885, 5.168, 18.807], [4.43, 2.108, 24.398], [6.127, 6.2, 18.929], [6.372, 7.815, 20.262], [0.928, 0.739, 22.921], [9.581, 2.335, 20.382], [2.704, 9.02, 18.823], [0.928, 7.349, 24.381], [9.695, 7.686, 20.306], [0.929, 4.548, 24.439], [9.196, 7.654, 16.835], [2.735, 3.866, 18.848], [8.075, 8.759, 20.472], [6.178, 4.871, 22.617], [7.931, 7.356, 24.376], [6.174, 2.151, 22.438], [2.68, 4.868, 22.625], [2.639, 7.652, 20.404], [7.929, 5.989, 22.903], [3.786, 4.971, 12.419], [4.43, 4.552, 24.439], [7.997, 6.217, 20.682], [2.678, 8.646, 24.013], [0.951, 0.992, 20.756], [6.645, 0.006, 17.02], [0.924, 2.105, 24.395], [4.108, 6.153, 20.72], [10.196, 8.711, 18.448], [2.562, 6.607, 18.506], [6.18, 7.401, 22.424], [0.964, 6.289, 20.715], [0.775, 3.452, 20.404], [1.327, 4.716, 16.558], [8.048, 1.555, 16.801], [4.321, 4.974, 16.854], [4.432, 7.355, 24.376], [7.876, 3.559, 20.15], [6.299, 2.22, 20.338], [2.678, 10.123, 22.629], [2.623, 1.086, 18.709], [4.387, 1.035, 20.77], [4.429, 5.987, 22.904], [0.939, 10.2, 19.111], [3.035, 3.108, 13.02], [2.96, 0.963, 16.374], [6.027, 1.131, 18.713], [6.284, 4.372, 14.815], [5.563, 3.846, 16.343], [0.928, 8.87, 20.648], [5.037, 9.848, 13.858], [1.555, 9.771, 16.841], [8.107, 5.495, 14.428], [9.093, 7.616, 14.582], [3.602, 7.653, 11.693], [4.819, 2.177, 12.412], [7.983, 9.131, 16.703], [0.716, 3.475, 15.546], [5.174, 8.22, 14.254], [0.274, 1.931, 16.492], [4.571, 10.261, 17.06], [9.562, 4.067, 15.328], [4.478, 8.716, 20.594], [2.113, 8.01, 17.092], [0.727, 3.333, 13.598], [3.373, 7.752, 16.042], [8.887, 4.355, 12.743], [0.875, 4.985, 18.86], [6.126, 9.088, 18.677], [4.896, 2.251, 16.149]]}, "run_times": ["melt and quench of 2 cells with the learned potential PET-MAD, 64 runs (170 atoms): 2,051 to 5,493 s each on 4 vCPUs (AMD EPYC, Intel Xeon).", "r²SCAN relaxation, 128 runs (170 atoms): 131 to 1,350 s each on 16 vCPUs (AMD EPYC, Intel Xeon).", "HSE06 single point, 4 runs (170 atoms): 487 to 845 s each on 16 vCPUs (AMD EPYC, Intel Xeon)."]}